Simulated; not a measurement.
{"formula": "K3Ag2PdCl9", "space_group": "P-3m1", "property": "orbital make-up of the electronic states", "method": {"name": "r²SCAN+rVV10, with Löwdin's projections of the states", "program": "our DFT code", "known_error": "In our tests on 61 crystals, our DFT code and VASP agreed within 0.05 eV on a centre and 1 point on a share nine times in ten, but another choice of orbitals often changes a share by 10 to 60% of itself, and typically moves a centre by 0.1 eV, or by 0.3 for an early metal's d and 0.7 for a metal's p."}, "notes": ["Our DFT code projects the states on free atoms' orbitals, made orthogonal by Löwdin's method, and our own script averages over energy, so counts and shares are approximate.", "A shell's centre is the mean energy of the middle 80% of its filled states, over all its element's atoms, and its marks are the means around their 10% and 90% points. Its count includes its share of the bonds, so a formally empty shell has one too.", "Energies are from the Fermi level, and states are counted down to −12 eV, or −17 for K 3p and Cl 3p. A shell may have gaps between its marks, so its centre is a mean and needn't be a level. Weight in a distant band can pull a mark far out, and the centre too.", "Densities of states are of both spins, and are converged to about 5%, except beside narrow peaks and in dips. Those at the Fermi level are averaged over about 0.1 eV, so beside a steep edge they take in its tail.", "The empty d shell of K isn't projected on, though those of Ca, Sr and Ba are. So the other atoms' figures take in part of that weight, and can read up to about a fifth higher than they would beside one of those three.", "The rest of the states lies in shells that aren't named, such as most elements' outer s, or in no orbital, as between the atoms. Most metals' empty p shells aren't projected on, so their neighbours' counts and shares take in part of that weight.", "The remaining notes are on the crystal's structure and ground state.", "r²SCAN+rVV10 puts Cu's and Ag's filled d levels too high, so such a compound's gap is typically 1 to 2 eV too narrow, and can close."], "structure": {"cell": {"a": 7.079, "c": 8.606}, "sites": [["K", "1a", 0, 0, 0], ["K", "2d", "1/3", "2/3", 0.3106], ["Ag", "2d", "1/3", "2/3", 0.8258], ["Pd", "1b", 0, 0, 0.5], ["Cl", "3e", 0.5, 0, 0], ["Cl", "6i", 0.1598, 0.8402, 0.659]], "relaxed_in": "r²SCAN+rVV10", "starting_structure": "a calculated one from the Alexandria database"}, "values": {"filled_shells": {"K 3p": {"electrons_per_atom": 6.0, "centre_eV": -12.86, "lower_mark_eV": -12.9, "upper_mark_eV": -12.8}, "Ag 4d": {"electrons_per_atom": 9.6, "centre_eV": -3.32, "lower_mark_eV": -5.0, "upper_mark_eV": -1.5}, "Pd 4d": {"electrons_per_atom": 8.5, "centre_eV": -3.41, "lower_mark_eV": -5.6, "upper_mark_eV": -1.4}, "Cl 3p": {"electrons_per_atom": 5.5, "centre_eV": -2.77, "lower_mark_eV": -5.1, "upper_mark_eV": -1.4}}, "states_at_the_fermi_level_per_eV_per_atom": 0.16, "mean_states_per_eV_per_atom_in_ranges_from_the_fermi_level": {"−1.5 to 0 eV": 0.44, "−0.3 to 0 eV": 0.24, "0 to 0.3 eV": 0.14, "0 to 1.5 eV": 0.18}, "shares_at_the_fermi_level_percent": {"Cl 3p": 54, "Ag 4d": 24, "Pd 4d": 15, "the rest": 6}, "states_at_the_fermi_level_per_eV_per_atom_of_its_element": {"Ag 4d": 0.3, "Pd 4d": 0.38, "Cl 3p": 0.15}}, "ground_state": {"method": "r²SCAN+rVV10", "program": "our DFT code", "energy_above_hull_meV_per_atom": 6, "magnetic_order": "none"}, "notes_on_the_results": {"notes": ["Within 1.5 eV of the Fermi level the density of states, per eV and atom and averaged over about 0.1 eV, is highest (2.28) at −1.45 eV. It stays above half of that from −2.38 to −1.32 eV, which reaches beyond those 1.5 eV. Within 1.5 eV of the Fermi level it is lowest (0.007) at the upper end of that range."]}, "run_times": {"this_property": ["Our DFT code, r²SCAN+rVV10 single point with density of states (15 atoms, 144 k-points, 968-point k-mesh for the density of states): 56 s on 16 vCPUs (Intel Xeon)."]}}